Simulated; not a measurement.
{"formula": "Pd4Cu2Ag3", "space_group": "C2/m", "property": "optical response and colour of a metal", "method": {"name": "r²SCAN", "program": "dft", "known_error": "In our tests on 21 metals, its reflectance near 633 nm missed the measured one by 4 percentage points in the median, but by 19 to 28 in copper, TiN and AuAl₂, and in an earlier test by 38 in VN."}, "notes": ["The spectrum is that of independent particles, without local fields or spin–orbit coupling. The free electrons' damping isn't calculated, but taken as 0.1 eV. The transitions between bands are smeared by 0.1 eV, and their lifetimes, which would smooth peaks and dips, are left out.", "A reflectance is a flat surface's at normal incidence, and the colour is that of its mirror reflection in daylight. They and ε are means over polarisations. The film is free-standing and has that mean ε, and the sunlight is AM1.5G. The sphere is far smaller than the wavelength, and a value for a range is a mean over photon energy.", "r²SCAN puts the filled d bands of Cu and Ag too high, so any transitions from them begin too low, in a true metal by some tenths of an eV.", "The lowest plasmon is taken as the first energy at which ε₁ rises through zero with an ε₂ under 2, or under 5 if that zero is sharp."], "structure": {"cell": {"a": 8.621, "b": 3.938, "c": 8.286, "beta": 106.84}, "sites": [["Pd", "4i", 0.0008, 0, 0.6712], ["Pd", "4i", 0.333, 0, 0.1112], ["Cu", "4i", 0.3343, 0, 0.7835], ["Ag", "2a", 0, 0, 0], ["Ag", "4i", 0.3313, 0, 0.4423]], "relaxed_in": "r²SCAN", "starting_structure": "a calculated one from the Alexandria database"}, "values": {"unscreened_plasma_energy_of_free_electrons_eV": 5.84, "least_unscreened_plasma_energy_over_polarisations_eV": 5.53, "polarisation_of_plasmon_and_onset": "in the direction in which the crystal conducts best", "lowest_plasmon_eV": null, "interband_onset_eV": null, "reflectance_percent": {"450 nm": 53, "550 nm": 58, "633 nm": 62, "650 nm": 62}, "permittivity_at_633_nm": {"ε1": -7.8, "ε2": 16}, "interband_ε2": {"0.5 eV": 16, "0.75 eV": 23, "1 eV": 35, "1.25 eV": 29, "1.5 eV": 22, "2 eV": 15, "3 eV": 9.8, "5 eV": 4.8}, "plasmonic_quality_−ε1/ε2_at_633_nm": 0.48, "colour_CIELAB": {"L*": 81, "a*": 1, "b*": 5, "C*": 5}, "sunlight_absorbed_by_an_opaque_piece_percent": 35, "daylight_through_a_10_nm_film_percent": 29, "width_of_hyperbolic_range_eV": 0.0, "absorption_of_a_small_sphere_in_water_um2_per_um3": {"400 to 700 nm": 21, "700 to 1350 nm": 5.0}, "mean_interband_ε2_from_800_to_2500_nm": 26}, "ground_state": {"method": "r²SCAN", "program": "dft", "energy_above_hull_meV_per_atom": 54, "magnetic_order": "none"}, "notes_on_the_results": {"notes": ["The free electrons' plasma energy is 5.84 eV (6.4 at 22° from a, 5.6 at 39° from c and 5.5 along b). The plasmon is given for light polarised in the direction in which the crystal conducts best. That polarisation's ε₁ first rises through zero at 7.06 eV, but with an ε₂ of 2.3 that is too damped to count as a plasmon. With such a loss a zero counts only if its width is under a fifth of its energy, and this one's width is 4.45 eV. That polarisation has no plasmon up to 24 eV.", "Up to 8 eV, the mean ε₂ of the transitions between bands has a local peak of 37 at 1.1 eV. For light polarised in the direction in which the crystal conducts best, the ε₂ of the transitions between bands is already over 1 at 0.3 eV, the lowest energy that is looked at, so no onset is given.", "At 633 nm, depending on the polarisation, the reflectance runs from 60 to 64%, a contrast of 3 points by the unrounded values.", "The absorption of a small sphere of it in water has no strong, clear peak between 0.5 and 5 eV, but rises to 102 μm² per μm³ by 5 eV. The sphere's plasmon needs ε₁ near −3.5 and a small ε₂.", "From 6.89 eV to 7.08 eV, ε₁ is negative for one polarisation and positive for another. But to count as hyperbolic it has to be larger in size than ε₂ in both, and no such range is 0.05 eV wide. Within that stretch it comes nearest at 6.98 eV, where ε is −0.09 + 2.3i at 11° from a and 0.08 + 2.4i at 28° from c."]}, "run_times": {"this_property": ["r²SCAN single point with independent-particle optics (9 atoms, 540 k-points, 270-point k-mesh for the optics, 148 bands, k·p interpolation between the k-points): 82 s on 16 vCPUs (Intel Xeon)."]}}